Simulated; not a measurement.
{"material": "Cmcm Zr₃AlN(010) on P6/mmm MgB₂(10-10)", "family": "joints between two conductors", "design": {"substrate": "MgB2", "film": "Zr3AlN", "fit": 1}, "method": "One abrupt interface between two stoichiometric slabs in vacuum, at 0 K, with the film strained to the substrate. Indices are on the axes of each space group's standard setting. Each crystal was relaxed beforehand in r²SCAN+rVV10 in VASP. The learned potential PET-MAD ranked its faces and endings, and with D3 chose the arrangement, and but for magnetic metals and some other magnets set the film's thinning and inner displacements and each slab's far face, which DFT holds as they are. r²SCAN+rVV10 in our DFT code (PAW, 480 eV, dipole correction) relaxed up to 6 Å on each side of the interface, and the same atoms of each slab alone, for up to three pairs of endings. The values are those of the pair with the highest work of separation less the cost of its two cuts, which is the potential's less what the bare slabs gain in DFT.", "check_against_measurements": {"summary": "The works were compared with published values for 30 pairs. The 6 pairs of solid elements, whose values rest on estimated surface energies, were 0.27 J/m² off (root mean square), but the 24 of a metal on a carbide, nitride or boride, mostly measured as liquid drops and then raised by 28% (the median by which the solid metals' calculated surface energies exceed their liquids' measured surface tensions), were 1.3 J/m² too high on average, and their differences hardly beat predicting none (1.15 against 1.26 J/m²). The work functions of 41 faces, nearly all of elements, were 0.31 eV off, and 0.11 eV too low on average. Works between other compounds, and the distance, are unchecked. About a fifth of the library was added after this comparison: most of its magnets, ordered alloys and semimetals, every crystal of over 24 atoms, and those with Pr, Nd or a noble gas.", "properties": {"work of separation": {"bar": "missed, with an error in a change of 1.18 J/m², against a bar of 0.45 and 1.44 for predicting no change", "least_change_taken_as_resolved": "1.45 J/m²"}, "contact potential": {"bar": "missed, with an error in a change of 0.41 eV, against a bar of 0.30 and 0.82 for predicting no change", "least_change_taken_as_resolved": "0.45 eV"}}}, "warnings": ["Nothing tests how far the two crystals would react in time, or whether this interface could be grown. Other faces, endings or oxygen contents can give very different values."], "substrate": {"formula": "MgB2", "space_group": "P6/mmm", "lattice_lengths_A": [3.068, 3.068, 3.491], "face": "(10-10)", "cells_in_the_ending": 1, "outer_planes_before_relaxing": "B, B at 0.9 Å, Mg at 1.8 Å, B at 2.7 Å", "on_the_relaxed_bare_face": "each element's outermost atom lies at a depth of 0.0 Å for B and 1.5 Å for Mg", "bare_work_function_eV": 4.71}, "film": {"formula": "Zr3AlN", "space_group": "Cmcm", "lattice_lengths_A": [3.361, 11.527, 8.983], "face": "(010)", "cells_in_the_ending": 1, "outer_planes_before_relaxing": "Zr₂, Zr at 0.9 Å, N₂ at 1.5 Å, Zr at 2.0 Å", "on_the_relaxed_bare_face": "each element's outermost atom lies at a depth of 0.0 Å for Zr, 1.4 Å for N and 4.3 Å for Al", "note": "The lattice lengths are the unstrained crystal's, and the bare levels the strained film's.", "bare_work_function_eV": 4.13}, "fit": "3 cells of Zr₃AlN(010) on 8 of MgB₂(10-10), with [10-1] along [1-213], in 85.7 Å² and 180 atoms; the film is strained by −2.4% and −3.1% in the plane and +2.7% along its normal", "values": {"work_of_separation_J_per_m2": 5.22, "shortest_distance_across_A": 2.17, "contact_potential_eV": -0.57}, "standard_errors": {}, "definitions": {"work_of_separation_J_per_m2": "The energy to part the interface into two relaxed slabs, with the film still strained.", "shortest_distance_across_A": "The shortest distance between an atom of the substrate and one of the film.", "contact_potential_eV": "The film's work function less the substrate's, on the bare faces that join."}, "search": ["the learned potential PET-MAD, with D3's dispersion, relaxed 48 placings of 6 pairs of endings, and has a work of separation of 5.89 J/m² for this one", "MgB₂ ends, before relaxing and in one cell of its face, in B, B at 0.9 Å, Mg at 1.8 Å, B at 2.7 Å", "Zr₃AlN ends, before relaxing and in one cell of its face, in Zr₂, Zr at 0.9 Å, N₂ at 1.5 Å, Zr at 2.0 Å"], "other_endings": ["in the same DFT with Zr₃AlN ending in Al₂, Zr₂ at 1.5 Å, Zr at 2.4 Å, N₂ at 2.9 Å, which ranks 1.47 J/m² behind: contact potential −0.75 eV and work of separation 3.75 J/m², with a bare work function of 3.95 eV for Zr₃AlN and Al–B nearest across (its joined cell's furthest atom, of Al, moved 1.28 Å; less sure, for a rearranged joined cell and the start of a reaction or of mixing)"], "bonding": "shortest distance across 2.17 Å (Zr–B, the film's atom first); contacts within 1.17 times their covalent radii and 0.7 Å of both atoms' shortest: Zr–B 44.4 per nm² at 2.17–2.79 Å", "structure": {"cell_A": [[-6.135, 6.983, 0.0], [-9.203, -3.491, 0.0], [0.0, 0.0, 38.4]], "symbols": "Mg B B Mg B B Mg B B Mg B B Mg B B Mg B B Mg B B Mg B B Mg B B Mg B B Mg B B Mg B B Mg B B Mg B B Mg B B Mg B B Mg B B Mg B B Mg B B Mg B B Mg B B Mg B B Mg B B Mg B B Mg B B Mg B B Mg B B Mg B B Mg B B Mg B B Mg B B Mg B B Mg B B Mg B B Mg B B Mg B B Mg B B Mg B B Mg B B Mg B B Al Al Zr Zr Zr N N Zr Zr Zr Al Al Zr Zr Zr N N Zr Zr Zr Al Al Zr Zr Zr N N Zr Zr Zr Al Al Zr Zr Zr N N Zr Zr Zr Al Al Zr Zr Zr N N Zr Zr Zr Al Al Zr Zr Zr N N Zr Zr Zr", "substrate_atoms": 120, "positions_from_the_learned_potential_A": [[-10.74, 3.49, 7.23], [-9.2, 5.24, 8.16], [-4.6, -1.74, 8.92], [-9.2, 3.49, 9.86], [-4.6, -1.74, 10.72], [-6.14, -1.74, 11.58], [-10.74, 3.49, 12.46], [-9.2, 5.24, 13.35], [-10.74, 5.24, 14.23], [-9.22, 3.48, 15.09], [-4.61, -1.75, 15.98], [-6.14, -1.71, 16.87], [-10.71, 3.51, 17.79], [-9.14, 5.3, 18.56], [-4.53, -1.4, 19.36], [-7.68, 0.0, 7.23], [-6.14, 1.74, 8.16], [-7.67, 1.75, 8.92], [-6.14, 0.0, 9.86], [-7.67, 1.75, 10.72], [-9.2, 1.75, 11.58], [-7.67, -0.0, 12.46], [-6.14, 1.75, 13.35], [-7.67, 1.75, 14.23], [-6.16, -0.0, 15.08], [-7.7, 1.73, 15.99], [-9.23, 1.72, 16.93], [-7.73, -0.01, 17.78], [-6.23, 1.81, 18.55], [-7.68, 1.84, 19.43], [-7.68, 3.49, 7.23], [-6.14, 5.24, 8.16], [-7.67, 5.24, 8.92], [-6.14, 3.49, 9.86], [-7.67, 5.24, 10.72], [-9.2, 5.24, 11.58], [-7.67, 3.49, 12.46], [-6.14, 5.24, 13.35], [-7.67, 5.24, 14.23], [-6.13, 3.49, 15.06], [-7.64, 5.2, 15.96], [-9.2, 5.22, 16.84], [-7.7, 3.47, 17.69], [-6.04, 5.16, 18.55], [-7.51, 5.18, 19.23], [-4.61, 0.0, 7.23], [-3.07, 1.74, 8.16], [-4.6, 1.75, 8.92], [-3.07, 0.0, 9.86], [-4.6, 1.75, 10.72], [-6.14, 1.75, 11.58], [-4.6, -0.0, 12.46], [-3.07, 1.75, 13.35], [-4.6, 1.75, 14.23], [-3.07, -0.0, 15.07], [-4.63, 1.77, 15.96], [-6.18, 1.77, 16.79], [-4.64, 0.06, 17.62], [-3.13, 1.68, 18.56], [-4.76, 1.79, 19.24], [-4.61, 3.49, 7.23], [-12.27, 1.74, 8.16], [-4.6, 5.24, 8.92], [-3.07, 3.49, 9.86], [-13.8, 1.75, 10.72], [-6.14, 5.24, 11.58], [-4.6, 3.49, 12.46], [-12.27, 1.75, 13.35], [-13.8, 1.75, 14.23], [-12.26, 0.01, 15.09], [-13.77, 1.76, 15.99], [-6.09, 5.2, 16.79], [-4.57, 3.5, 17.7], [-12.23, 1.75, 18.77], [-4.58, 5.13, 19.43], [-1.54, 0.0, 7.23], [-9.2, -1.75, 8.16], [-1.54, 1.75, 8.92], [-0.0, 0.0, 9.86], [-10.74, -1.74, 10.72], [-3.07, 1.75, 11.58], [-1.53, -0.0, 12.46], [-9.2, -1.75, 13.35], [-10.74, -1.75, 14.23], [-15.32, 3.49, 15.08], [-10.72, -1.75, 15.98], [-3.07, 1.75, 16.84], [-1.49, -0.07, 17.61], [-9.24, -1.9, 18.66], [-1.61, 1.38, 19.36], [-10.74, 0.0, 7.23], [-9.2, 1.74, 8.16], [-10.74, 1.75, 8.92], [-9.2, 0.0, 9.86], [-10.74, 1.75, 10.72], [-12.27, 1.75, 11.58], [-10.74, 0.0, 12.46], [-9.2, 1.75, 13.35], [-10.74, 1.75, 14.23], [-9.21, -0.01, 15.11], [-10.74, 1.74, 16.04], [-12.24, 1.77, 16.93], [-10.76, -0.02, 17.79], [-9.24, 1.73, 18.77], [-10.73, 1.74, 19.62], [-13.81, 3.49, 7.23], [-6.14, -1.75, 8.16], [-7.67, -1.74, 8.92], [-12.27, 3.49, 9.86], [-7.67, -1.74, 10.72], [-9.2, -1.74, 11.58], [-13.8, 3.49, 12.46], [-6.14, -1.75, 13.35], [-7.67, -1.75, 14.23], [-12.26, 3.49, 15.11], [-7.67, -1.75, 16.01], [-9.19, -1.79, 16.87], [-13.74, 3.5, 17.78], [-6.09, -1.6, 18.66], [-7.66, -1.75, 19.6], [-4.59, 4.06, 31.17], [-1.53, 0.58, 30.93], [-12.88, 2.78, 29.57], [-11.65, -0.46, 29.57], [-3.06, -0.0, 28.65], [-8.43, 4.93, 28.1], [-3.83, 2.03, 28.1], [-4.59, 4.07, 27.52], [-7.04, 5.9, 26.6], [-2.15, 2.24, 26.6], [-12.29, 1.16, 25.24], [-3.06, -0.01, 25.14], [-5.27, 5.65, 23.59], [-4.03, 2.51, 23.66], [-1.5, 0.66, 22.96], [-6.98, 5.59, 22.23], [-11.42, -0.74, 22.24], [-6.13, 3.49, 20.69], [-8.85, 5.5, 20.92], [-3.41, 1.49, 20.92], [-7.66, 2.9, 31.17], [-4.6, -0.58, 30.93], [-6.74, 5.11, 29.57], [-5.52, 1.86, 29.57], [-6.13, -1.17, 28.65], [-11.5, 3.77, 28.1], [-6.9, 0.87, 28.1], [-7.66, 2.9, 27.52], [-10.11, 4.73, 26.6], [-5.22, 1.07, 26.6], [-6.13, 3.49, 25.25], [-6.21, -1.2, 25.1], [-8.23, 4.46, 23.65], [-6.99, 1.33, 23.59], [-4.62, -0.67, 22.97], [-10.05, 4.23, 22.24], [-5.28, 1.38, 22.24], [-9.1, 2.32, 21.35], [-11.79, 3.99, 20.64], [-6.33, 0.26, 20.57], [-10.73, 1.74, 31.17], [-7.66, -1.75, 30.93], [-9.81, 3.94, 29.57], [-8.59, 0.7, 29.57], [-9.19, -2.33, 28.65], [-5.36, 6.1, 28.1], [-9.97, -0.3, 28.1], [-10.73, 1.74, 27.52], [-13.17, 3.57, 26.6], [-8.29, -0.09, 26.6], [-9.17, 2.32, 25.24], [-9.11, -2.31, 25.1], [-11.37, 3.31, 23.68], [-10.09, 0.18, 23.67], [-7.66, -1.75, 22.7], [-13.12, 3.13, 22.18], [-8.34, 0.36, 22.18], [-12.36, 1.16, 21.35], [-5.93, 6.71, 20.57], [-9.67, -0.5, 20.64]], "relaxed_positions_A": [[-10.74, 3.49, 7.23], [-9.2, 5.24, 8.16], [-4.6, -1.74, 8.92], [-9.2, 3.49, 9.86], [-4.6, -1.74, 10.72], [-6.14, -1.74, 11.58], [-10.74, 3.49, 12.46], [-9.2, 5.24, 13.35], [-10.74, 5.24, 14.23], [-9.21, 3.49, 15.11], [-4.61, -1.74, 16.01], [-6.14, -1.72, 16.88], [-10.72, 3.51, 17.81], [-9.14, 5.31, 18.62], [-4.52, -1.42, 19.39], [-7.68, 0.0, 7.23], [-6.14, 1.74, 8.16], [-7.67, 1.75, 8.92], [-6.14, 0.0, 9.86], [-7.67, 1.75, 10.72], [-9.2, 1.75, 11.58], [-7.67, 0.0, 12.46], [-6.14, 1.75, 13.35], [-7.67, 1.75, 14.23], [-6.15, -0.0, 15.1], [-7.69, 1.74, 16.01], [-9.21, 1.73, 16.93], [-7.72, -0.0, 17.81], [-6.22, 1.84, 18.59], [-7.67, 1.91, 19.47], [-7.68, 3.49, 7.23], [-6.14, 5.24, 8.16], [-7.67, 5.24, 8.92], [-6.14, 3.49, 9.86], [-7.67, 5.24, 10.72], [-9.2, 5.24, 11.58], [-7.67, 3.49, 12.46], [-6.14, 5.24, 13.35], [-7.67, 5.24, 14.23], [-6.13, 3.49, 15.08], [-7.65, 5.21, 15.98], [-9.2, 5.23, 16.86], [-7.68, 3.49, 17.71], [-6.05, 5.14, 18.59], [-7.53, 5.19, 19.27], [-4.61, 0.0, 7.23], [-3.07, 1.74, 8.16], [-4.6, 1.75, 8.92], [-3.07, 0.0, 9.86], [-4.6, 1.75, 10.72], [-6.14, 1.75, 11.58], [-4.6, 0.0, 12.46], [-3.07, 1.75, 13.35], [-4.6, 1.75, 14.23], [-3.07, -0.0, 15.09], [-4.62, 1.77, 15.98], [-6.17, 1.78, 16.81], [-4.64, 0.05, 17.66], [-3.13, 1.67, 18.62], [-4.74, 1.79, 19.27], [-4.61, 3.49, 7.23], [-12.27, 1.74, 8.16], [-4.6, 5.24, 8.92], [-3.07, 3.49, 9.86], [-13.8, 1.75, 10.72], [-6.14, 5.24, 11.58], [-4.6, 3.49, 12.46], [-12.27, 1.75, 13.35], [-13.8, 1.75, 14.23], [-12.26, 0.0, 15.11], [-13.78, 1.75, 16.01], [-6.1, 5.2, 16.81], [-4.58, 3.49, 17.71], [-12.25, 1.73, 18.81], [-4.6, 5.07, 19.47], [-1.54, 0.0, 7.23], [-9.2, -1.75, 8.16], [-1.54, 1.75, 8.92], [-0.0, 0.0, 9.86], [-10.74, -1.74, 10.72], [-3.07, 1.75, 11.58], [-1.53, 0.0, 12.46], [-9.2, -1.75, 13.35], [-10.74, -1.75, 14.23], [-15.32, 3.49, 15.1], [-10.72, -1.75, 16.01], [-3.07, 1.76, 16.86], [-1.49, -0.06, 17.66], [-9.23, -1.88, 18.72], [-1.61, 1.42, 19.39], [-10.74, 0.0, 7.23], [-9.2, 1.74, 8.16], [-10.74, 1.75, 8.92], [-9.2, 0.0, 9.86], [-10.74, 1.75, 10.72], [-12.27, 1.75, 11.58], [-10.74, 0.0, 12.46], [-9.2, 1.75, 13.35], [-10.74, 1.75, 14.23], [-9.21, -0.0, 15.12], [-10.74, 1.75, 16.05], [-12.26, 1.76, 16.93], [-10.75, -0.02, 17.81], [-9.23, 1.76, 18.81], [-10.74, 1.74, 19.64], [-13.81, 3.49, 7.23], [-6.14, -1.75, 8.16], [-7.67, -1.74, 8.92], [-12.27, 3.49, 9.86], [-7.67, -1.74, 10.72], [-9.2, -1.74, 11.58], [-13.8, 3.49, 12.46], [-6.14, -1.75, 13.35], [-7.67, -1.75, 14.23], [-12.26, 3.49, 15.12], [-7.67, -1.75, 16.03], [-9.2, -1.78, 16.88], [-13.75, 3.49, 17.81], [-6.1, -1.61, 18.72], [-7.67, -1.75, 19.62], [-4.6, 4.07, 31.26], [-1.53, 0.58, 31.02], [-12.88, 2.78, 29.66], [-11.66, -0.46, 29.66], [-3.06, -0.0, 28.74], [-8.43, 4.94, 28.19], [-3.84, 2.04, 28.19], [-4.6, 4.07, 27.6], [-7.04, 5.9, 26.69], [-2.16, 2.24, 26.69], [-12.28, 1.16, 25.33], [-3.07, -0.0, 25.16], [-5.26, 5.65, 23.62], [-4.03, 2.51, 23.7], [-1.5, 0.65, 22.98], [-6.95, 5.55, 22.28], [-11.46, -0.73, 22.31], [-6.13, 3.49, 20.81], [-8.84, 5.5, 20.98], [-3.43, 1.47, 20.98], [-7.67, 2.9, 31.26], [-4.6, -0.58, 31.02], [-6.75, 5.11, 29.66], [-5.52, 1.87, 29.66], [-6.13, -1.17, 28.74], [-11.5, 3.77, 28.19], [-6.9, 0.87, 28.19], [-7.66, 2.91, 27.6], [-10.11, 4.74, 26.69], [-5.23, 1.08, 26.69], [-6.13, 3.49, 25.34], [-6.21, -1.18, 25.14], [-8.23, 4.47, 23.7], [-7.01, 1.33, 23.62], [-4.63, -0.65, 22.98], [-10.01, 4.22, 22.31], [-5.32, 1.43, 22.28], [-9.12, 2.33, 21.38], [-11.77, 4.05, 20.74], [-6.38, 0.27, 20.61], [-10.73, 1.74, 31.26], [-7.67, -1.75, 31.02], [-9.81, 3.95, 29.66], [-8.59, 0.7, 29.66], [-9.2, -2.33, 28.74], [-5.37, 6.1, 28.19], [-9.97, -0.29, 28.19], [-10.73, 1.74, 27.6], [-13.18, 3.57, 26.69], [-8.29, -0.09, 26.69], [-9.19, 2.33, 25.33], [-9.13, -2.32, 25.14], [-11.37, 3.31, 23.71], [-10.09, 0.18, 23.71], [-7.67, -1.75, 22.76], [-13.11, 3.12, 22.24], [-8.36, 0.37, 22.24], [-12.35, 1.16, 21.38], [-5.89, 6.71, 20.61], [-9.7, -0.56, 20.74]], "largest_force_eV_per_A": 0.045}, "run_times": ["structure search with the learned potential PET-MAD and D3 (180 atoms): 358 s on 16 vCPUs (AMD EPYC).", "r²SCAN+rVV10 relaxation of a slab in our DFT code, 5 runs (60 to 180 atoms): 39 to 381 s each on 16 vCPUs (AMD EPYC, Intel Xeon).", "r²SCAN+rVV10 single point of a slab in our DFT code, 5 runs (60 to 180 atoms): 39 to 320 s each on 16 vCPUs (AMD EPYC, Intel Xeon)."]}